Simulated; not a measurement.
{"film": "amorphous silicon oxycarbide with 9% C and no H", "gas": "O₂", "method": "Plane-wave PAW DFT in VASP 6.6.1, at Γ, in fixed periodic cells with one neutral molecule or atom of the gas. The learned potential PET-MAD-S 1.6, with D3, proposed the sites and paths, and chose the optimiser's steps. It knows no spin, so it was shown N₂ in place of O₂. The search can therefore miss places where O₂ takes an electron from the film or reacts with it. Any structure here was then relaxed on r²SCAN+rVV10's own forces, with a cutoff of 400 eV and VASP's standard PAW datasets for most non-metals. Those settings also gave the vibrations, and leave multiple bonds such as N₂'s about 1% too long. Energies are single points at those structures, with more accurate datasets and a cutoff of 600 eV, in r²SCAN+rVV10, rev-vdW-DF2, PBE0-D3(BJ) and r²SCAN. The last lacks long-range dispersion, and any of them may prefer another site or path than the first's. O₂ is held in its triplet. Energies have no zero-point or thermal term, unless they say so.", "cells": "The film is modelled by 5 periodic cells, with no surface, which were chosen from 12 for a low energy and a wide gap. Each was built from chosen groups, with no dangling bond, by Wooten, Winer and Weaire's bond switching on our own rough springs, at a chosen 2.3 g/cm³, so its chemistry is assumed, and a deposited film has more defects. The learned potential PET-MAD-S 1.6 then relaxed each, with or without a brief anneal, and kept whichever of 50 or more local disturbances lowered it, and r²SCAN+rVV10 relaxed it to zero stress. This case tried 5 of them, with their atoms relaxed again in VASP.", "check_against_measurements": "This case has no verdict of its own. r²SCAN+rVV10's medians, with zero-point energy, were compared with measurements by marks that were set beforehand. Plain, melt-quenched amorphous SiO₂ passes, against silica glass. For He, Ne, H₂, O₂, Ar and N₂ the barriers to diffusion are off by 0.11 eV (14%) on average, and the permeabilities, at 200 to 1,000 °C, by a factor of 5. With Kr too, the permeabilities' activation energies are off by 0.16 eV (19%). Ar's barriers are too high, and O₂'s and N₂'s too low. SiO₂ of ordinary density that was built by bond switching is too open: its permeabilities are about 30 times too high, and their activation energies just miss their mark of 25%. A looser set of four barriers to diffusion, whose real films may differ from these cells, is off by 44%, and misses its mark of 35%. He's in amorphous ZrSiO₄ is within 1%, and water's is too low by under 10% in SiO₂ and by about a quarter in porous SiCOH, but H₂'s in hydrogenated carbon is six times too high. Against membranes that probably have pores or defects, with no mark, the activation energies of He and H₂ in SiC:H are six to eight times too high, and in the most methylated SiCOH, He's is about 20% too high and CO₂'s a third of the measured one. So a deposited film may pass a gas far more easily than these cells do.", "known_errors": "These are of the barrier to permeation in r²SCAN+rVV10, with percentages of the values' mean size. A case's cells scatter by 0.42 eV (37%) on average, as a standard deviation, so a median of five is itself rough. In cells of 22 films, nearly all of light elements, eight k-points or single points in a second code (our DFT code) each moved it by under 0.01 eV (under 1%) on average. Relaxing at the final settings moved it by 0.02 eV (1%), mostly through one cell that fell by a fifth. In the learned potential, eight copies of the cell with one molecule lowered it by 0.04 eV (3%) on average, and by up to 0.12 eV, in the 20 that converged. A harder search from another seed gave the same value, to 0.03 eV, in 24 of 28 cells, a lower one in two, a higher one in one, and no path in one. ", "film_alone": {"atoms_in_a_cell": {"Si": 42, "C": 10, "O": 64}, "density_g_per_cm3": 2.39, "median_gap_at_Γ_eV": {"r²SCAN+rVV10": 5.06, "rev-vdW-DF2": 4.44, "PBE0-D3(BJ)": 6.71, "r²SCAN": 5.12}}, "definitions": "A cell's path is the lowest that was found on which the gas can go on without end, in any one direction, through the periodic film. A window is a narrow place between two voids, and a top is a maximum of the energy along a path. The barrier to permeation is the highest top's energy minus the free gas's, and is negative where the whole path lies below that. The barrier to diffusion is that top's energy minus the cell's lowest site's, for a gas that has come to equilibrium among the sites. The gas has to stay whole, with no new covalent bond, though it may bind to a metal's ion, and H₂O, NH₃, HF and H₂ to any cation. Nothing here includes pinholes, cracks, grain boundaries, pores wider than a cell or transport after a reaction, any of which can carry far more in a real film. The potential searched the windows, dropping any hop in which the gas reacts, and it alone shows that a path joins up. DFT converged those of its tops that could be the highest, and their rivals, and then relaxed to both sides of the highest. A ring is a loop of the film's bonds at that top. The gas is followed in straight lines from the top to the minima on both sides, and may cross the smallest ring well before or after the top, which counts only if that ring is still whole. A larger ring is also named if one was found around the gas at the top. A top's lowest vibration is taken for the one along the path, and is left out. The gas's vibrations are harmonic, with the film held. One whose force constant is negative or under 0.05 eV/Å² is listed as soft, and is raised to that wherever it's used. The film's strain energy is that of its atoms as they stand, with the gas taken away, minus the relaxed film's. Two of the film's atoms count as bonded up to 0.33 Å beyond their covalent radii's sum, but not a metal to a metal, Si or Ge, nor two cations that only share an edge. A bond is listed as broken or made only if their distance also changes by more than 0.5 Å.", "cells_with_a_value": 5, "doubts": ["Some of these results are doubtful; see the notes after them."], "median_barrier_to_permeation_eV": {"r²SCAN+rVV10": 0.31, "rev-vdW-DF2": 0.49, "PBE0-D3(BJ)": 0.43, "r²SCAN": 0.54}, "methods_with_dispersion_agree_on_that": {"on_the_sign": true, "spread_eV": 0.18, "as_a_percent_of_r²SCAN+rVV10's": 58}, "median_barrier_to_diffusion_eV": {"r²SCAN+rVV10": 0.63, "rev-vdW-DF2": 0.78, "PBE0-D3(BJ)": 0.67, "r²SCAN": 0.64}, "r²SCAN+rVV10's_medians_with_the_gas's_zero-point_energy_eV": {"permeation": 0.35, "diffusion": 0.66}, "rough_permeability": {"about": "By transition-state theory at each cell's highest top alone: (kT/h) × (q_top/q_gas) × exp(−E/kT) × L²/(3V) ÷ RT. E is the barrier to permeation with no zero-point energy, L the path's repeat and V the cell's volume. q_top is the partition function of the gas's vibrations there, less the lowest, and q_gas the free ideal gas's in a unit volume, both from the bottoms of their wells. Every method takes r²SCAN+rVV10's vibrations. For a dilute gas, the flux through a film is this times the difference in pressure, divided by the thickness. It leaves out other paths and tops, tunnelling, the film's own motion and any change in the film on heating. It's therefore uncertain by a power of ten at best, and by many where the barrier is high, the film is cold or the cells differ.", "median_log10_of_mol_per_m_s_Pa": {"25 °C": {"r²SCAN+rVV10": -21.1, "rev-vdW-DF2": -24.2, "PBE0-D3(BJ)": -23.2, "r²SCAN": -25.0}, "200 °C": {"r²SCAN+rVV10": -18.9, "rev-vdW-DF2": -20.8, "PBE0-D3(BJ)": -20.2, "r²SCAN": -21.3}, "400 °C": {"r²SCAN+rVV10": -17.7, "rev-vdW-DF2": -19.0, "PBE0-D3(BJ)": -18.6, "r²SCAN": -19.4}, "900 °C": {"r²SCAN+rVV10": -16.3, "rev-vdW-DF2": -17.1, "PBE0-D3(BJ)": -16.8, "r²SCAN": -17.3}}, "r²SCAN+rVV10's_in_each_cell": {"25 °C": [-52.8, -15.2, -17.4, -24.5, -21.1], "200 °C": [-39.2, -14.9, -16.5, -21.1, -18.9], "400 °C": [-32.2, -14.6, -16.0, -19.4, -17.7], "900 °C": [-25.0, -14.2, -15.4, -17.4, -16.3]}}, "by_cell": {"cell 1": {"search": "The potential tried 71 windows and relaxed 12 hops among 19 sites, in 17,072 force calls. The path repeats after 11.7 Å. DFT was run at 1 of its 3 tops, and at 0 of rival paths.", "highest_top": {"energy_above_the_free_gas_eV": {"r²SCAN+rVV10": 2.12, "rev-vdW-DF2": 2.25, "PBE0-D3(BJ)": 2.37, "r²SCAN": 2.42}, "r²SCAN+rVV10": {"it_is": "a converged saddle", "zero-point_energy_above_the_free_gas's_eV": 0.07, "gas's_wavenumbers_per_cm": [230, 290, 320, 340, 1570], "gas's_bonds_Å": [1.229], "nearest_contacts_Å": "O···O 2.31, O···O 2.34, O···O 2.34, O···O 2.35, O···O 2.55, O···Si 2.70", "gas's_Bader_charge": -0.09, "gas's_share_of_its_free_spin": 0.95, "from_its_centre_to_the_untouched_film's_nearest_atom_Å": 1.7, "film's_largest_move_Å": "O 0.67", "film's_strain_energy_eV": 0.86, "film's_bonds_changed": "none", "gas's_atoms_from_its_centre_Å": "O -0.04 -0.53 -0.30; O 0.04 0.53 0.30", "film's_atoms_within_4_Å_of_that_centre": "O 0.81 0.69 -2.11; O 1.08 -1.38 1.58; O 2.54 0.20 -0.10; O -2.17 -0.77 -1.14; Si -0.44 -1.47 2.20; O -1.84 1.91 0.59; Si 2.16 1.11 -1.35; Si 2.54 -0.84 1.12; C -2.27 -0.90 1.58; Si -2.72 0.91 1.50; Si -0.21 1.71 -2.80; Si -2.92 -1.64 0.03; O -0.28 -0.37 3.43; O 2.09 2.63 -0.87; O -0.35 -3.40 -1.02; Si -2.75 0.22 -2.29; Si -2.16 2.79 -0.73; O -1.51 0.80 -3.21; C -0.63 3.18 -1.66; Si 0.90 3.69 -0.69"}}, "barrier_to_diffusion_eV": {"r²SCAN+rVV10": 2.45, "rev-vdW-DF2": 2.51, "PBE0-D3(BJ)": 2.59, "r²SCAN": 2.52}, "the_step_across_that_top_in_r²SCAN+rVV10": {"gas's_move_Å": 8.2, "film's_largest_move_Å": 0.0, "smallest_ring_found_that_the_gas_passes_through": "Si₆CO₅", "top_above_the_minima_on_its_two_sides,_at_the_relaxations'_settings_eV": [2.43, 2.41]}}, "cell 2": {"search": "The potential tried 62 windows and relaxed 15 hops among 53 sites, in 10,176 force calls. The path repeats after 11.6 Å. DFT was run at 6 of its 6 tops, and at 0 of rival paths.", "highest_top": {"energy_above_the_free_gas_eV": {"r²SCAN+rVV10": 0.01, "rev-vdW-DF2": 0.08, "PBE0-D3(BJ)": 0.14, "r²SCAN": 0.21}, "r²SCAN+rVV10": {"it_is": "a structure that was relaxed across the path, where the energy was still rising", "zero-point_energy_above_the_free_gas's_eV": 0.02, "gas's_wavenumbers_per_cm": [60, 100, 100, 160, 1600], "gas's_bonds_Å": [1.23], "nearest_contacts_Å": "O···O 2.63, O···O 2.69, O···O 2.86, O···O 2.87, O···O 2.89, O···O 2.91", "gas's_Bader_charge": -0.03, "gas's_share_of_its_free_spin": 0.99, "from_its_centre_to_the_untouched_film's_nearest_atom_Å": 2.94, "film's_largest_move_Å": "O 0.13", "film's_strain_energy_eV": 0.05, "film's_bonds_changed": "none", "gas's_atoms_from_its_centre_Å": "O -0.53 0.06 0.31; O 0.53 -0.06 -0.31", "film's_atoms_within_4_Å_of_that_centre": "O -0.61 -1.11 -2.72; O 2.65 -1.51 0.27; O -0.10 1.44 -2.73; O -2.35 0.83 -1.86; O 0.74 -2.83 -1.09; O 2.92 1.05 -0.86; Si -1.26 0.34 -2.99; Si 3.39 -0.05 0.24; O 1.96 -0.35 -2.78; O 2.97 0.59 1.65; Si 0.01 -2.61 -2.54; Si 2.31 -2.81 -0.64; Si 2.85 0.96 -2.46"}}, "barrier_to_diffusion_eV": {"r²SCAN+rVV10": 0.3, "rev-vdW-DF2": 0.33, "PBE0-D3(BJ)": 0.35, "r²SCAN": 0.3}, "the_step_across_that_top_in_r²SCAN+rVV10": {"gas's_move_Å": 1.6, "film's_largest_move_Å": 0.0, "smallest_ring_found_that_the_gas_passes_through": "Si₁₂CO₁₁", "top_above_the_minima_on_its_two_sides,_at_the_relaxations'_settings_eV": [0.26, 0.25]}}, "cell 3": {"search": "The potential tried 71 windows and relaxed 16 hops among 36 sites, in 15,486 force calls. The path repeats after 11.5 Å. DFT was run at 1 of its 3 tops, and at 0 of rival paths.", "highest_top": {"energy_above_the_free_gas_eV": {"r²SCAN+rVV10": 0.09, "rev-vdW-DF2": 0.25, "PBE0-D3(BJ)": 0.2, "r²SCAN": 0.31}, "r²SCAN+rVV10": {"it_is": "a converged saddle", "zero-point_energy_above_the_free_gas's_eV": 0.04, "gas's_wavenumbers_per_cm": [140, 150, 180, 230, 1630], "gas's_bonds_Å": [1.223], "nearest_contacts_Å": "O···O 2.53, O···O 2.64, O···O 2.66, O···O 2.87, O···O 2.99, O···Si 3.01", "gas's_Bader_charge": -0.02, "gas's_share_of_its_free_spin": 0.99, "from_its_centre_to_the_untouched_film's_nearest_atom_Å": 2.45, "film's_largest_move_Å": "O 0.18", "film's_strain_energy_eV": 0.08, "film's_bonds_changed": "none", "gas's_atoms_from_its_centre_Å": "O 0.54 0.25 -0.12; O -0.54 -0.25 0.12", "film's_atoms_within_4_Å_of_that_centre": "O -0.60 1.21 -2.16; O 1.30 -2.16 0.72; O 0.78 1.16 2.35; O 0.37 -2.53 -1.59; O -1.90 1.55 1.90; Si 0.33 -3.13 -0.08; Si -0.59 1.83 2.83; O -2.68 2.12 -0.53; Si -1.97 2.09 -2.01; Si 2.01 -1.96 2.12; O 2.79 -0.55 2.12; O -1.14 -3.41 0.53; Si 0.06 0.70 -3.57; O 0.74 -1.78 3.15; O 1.59 0.13 -3.39; Si 2.20 0.69 2.99; O -0.42 3.82 0.28; Si -2.92 2.49 1.04"}}, "barrier_to_diffusion_eV": {"r²SCAN+rVV10": 0.38, "rev-vdW-DF2": 0.49, "PBE0-D3(BJ)": 0.4, "r²SCAN": 0.41}, "the_step_across_that_top_in_r²SCAN+rVV10": {"gas's_move_Å": 5.3, "film's_largest_move_Å": 0.0, "smallest_ring_found_that_the_gas_passes_through": "Si₉O₉", "top_above_the_minima_on_its_two_sides,_at_the_relaxations'_settings_eV": [0.31, 0.39]}}, "cell 4": {"search": "The potential tried 71 windows and relaxed 11 hops among 35 sites, in 12,617 force calls. The path repeats after 11.8 Å. DFT was run at 1 of its 4 tops, and at 0 of rival paths.", "highest_top": {"energy_above_the_free_gas_eV": {"r²SCAN+rVV10": 0.48, "rev-vdW-DF2": 0.62, "PBE0-D3(BJ)": 0.67, "r²SCAN": 0.75}, "r²SCAN+rVV10": {"it_is": "a converged saddle", "zero-point_energy_above_the_free_gas's_eV": 0.05, "gas's_wavenumbers_per_cm": [160, 180, 230, 280, 1620], "gas's_bonds_Å": [1.225], "nearest_contacts_Å": "O···O 2.48, O···O 2.48, O···O 2.60, O···O 2.68, O···O 2.70, O···O 2.71", "gas's_Bader_charge": -0.04, "gas's_share_of_its_free_spin": 0.98, "from_its_centre_to_the_untouched_film's_nearest_atom_Å": 2.36, "film's_largest_move_Å": "O 0.20", "film's_strain_energy_eV": 0.17, "film's_bonds_changed": "none", "gas's_atoms_from_its_centre_Å": "O -0.14 0.39 -0.45; O 0.14 -0.39 0.45", "film's_atoms_within_4_Å_of_that_centre": "O 2.50 0.04 -0.17; O -1.78 0.22 1.89; O 1.18 -1.38 -2.01; O -0.69 -2.58 -0.84; O -0.51 2.73 0.60; O -2.83 0.15 -0.64; Si -0.37 -1.86 -2.28; Si 2.51 -1.32 -1.07; O 0.65 0.85 3.01; Si -3.03 0.57 0.88; O -1.64 -0.87 -2.66; Si -0.95 0.92 3.11; O 1.91 3.05 -0.39; O 2.89 -2.42 0.11; Si -3.11 -0.24 -2.19; Si 3.71 0.37 0.86; Si 0.75 3.74 0.51; O 3.02 1.44 1.91; Si -1.71 3.16 1.61"}}, "barrier_to_diffusion_eV": {"r²SCAN+rVV10": 0.78, "rev-vdW-DF2": 0.88, "PBE0-D3(BJ)": 0.89, "r²SCAN": 0.85}, "the_step_across_that_top_in_r²SCAN+rVV10": {"gas's_move_Å": 7.2, "film's_largest_move_Å": 0.1, "smallest_ring_found_that_the_gas_passes_through": "Si₇O₇", "top_above_the_minima_on_its_two_sides,_at_the_relaxations'_settings_eV": [0.61, 0.74]}}, "cell 5": {"search": "The potential tried 71 windows and relaxed 14 hops among 43 sites, in 12,816 force calls. The path repeats after 11.7 Å. DFT was run at 1 of its 7 tops, and at 0 of rival paths.", "highest_top": {"energy_above_the_free_gas_eV": {"r²SCAN+rVV10": 0.31, "rev-vdW-DF2": 0.49, "PBE0-D3(BJ)": 0.43, "r²SCAN": 0.54}, "r²SCAN+rVV10": {"it_is": "a converged saddle", "zero-point_energy_above_the_free_gas's_eV": 0.04, "gas's_wavenumbers_per_cm": [100, 130, 220, 280, 1620], "gas's_bonds_Å": [1.226], "nearest_contacts_Å": "O···O 2.49, O···O 2.51, O···O 2.74, O···O 2.80, O···Si 2.81, O···Si 2.92", "gas's_Bader_charge": -0.02, "gas's_share_of_its_free_spin": 0.99, "from_its_centre_to_the_untouched_film's_nearest_atom_Å": 2.35, "film's_largest_move_Å": "O 0.17", "film's_strain_energy_eV": 0.11, "film's_bonds_changed": "none", "gas's_atoms_from_its_centre_Å": "O -0.18 -0.54 0.22; O 0.18 0.54 -0.22", "film's_atoms_within_4_Å_of_that_centre": "O 2.35 -0.67 -0.46; O -2.21 1.17 0.23; O 0.43 -0.70 -2.66; Si -1.79 1.16 1.80; O -0.31 1.59 2.32; Si 1.81 -1.20 -1.91; O 1.76 0.17 2.54; O -2.15 -0.27 2.45; O 1.32 -2.72 -1.67; Si 0.64 0.91 3.45; O 1.99 2.78 1.63; Si 3.84 -0.64 0.25"}}, "barrier_to_diffusion_eV": {"r²SCAN+rVV10": 0.63, "rev-vdW-DF2": 0.78, "PBE0-D3(BJ)": 0.67, "r²SCAN": 0.64}, "the_step_across_that_top_in_r²SCAN+rVV10": {"gas's_move_Å": 5.6, "film's_largest_move_Å": 0.1, "smallest_ring_found_that_the_gas_passes_through": "Si₁₀CO₉", "top_above_the_minima_on_its_two_sides,_at_the_relaxations'_settings_eV": [0.59, 0.62]}}}, "notes_on_the_results": {"doubts": ["At cell 2's highest top, no saddle was accepted, and the energy was still rising along the proposed direction, so that value could be too low or too high."]}, "run_times": ["r²SCAN+rVV10 relaxation and vibrations of the free gas, in VASP (2 atoms): 442 s on 16 vCPUs (AMD EPYC).", "single points in r²SCAN+rVV10, then rev-vdW-DF2, then r²SCAN, then PBE0-D3(BJ), in VASP, 16 runs (2 to 118 atoms): 340 to 3,972 s each on 16 vCPUs (AMD EPYC, Intel Xeon).", "r²SCAN+rVV10 relaxation of the film alone, in VASP, 6 runs (116 atoms): 166 to 425 s each on 16 vCPUs (AMD EPYC, Intel Xeon).", "the search for sites and paths with the learned potential PET-MAD-S 1.6, 5 runs (118 atoms): 2,034 to 4,164 s each on 16 vCPUs (AMD EPYC).", "r²SCAN+rVV10 relaxation of the gas at a site, in VASP, 20 runs (118 atoms): 375 to 2,403 s each on 16 vCPUs (AMD EPYC, Intel Xeon).", "r²SCAN+rVV10 search for the saddle at a top, in VASP, 10 runs (118 atoms): 813 to 6,311 s each on 16 vCPUs (AMD EPYC, Intel Xeon).", "r²SCAN+rVV10 relaxations from both sides of the highest top, in VASP, 5 runs (118 atoms): 3,014 to 5,099 s each on 16 vCPUs (AMD EPYC, Intel Xeon).", "single points in r²SCAN+rVV10, in VASP, 10 runs (116 atoms): 220 to 606 s each on 16 vCPUs (AMD EPYC, Intel Xeon).", "r²SCAN+rVV10 vibrations of the gas in the held film, in VASP, 10 runs (118 atoms): 1,092 to 2,305 s each on 16 vCPUs (AMD EPYC, Intel Xeon)."]}